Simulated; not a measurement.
{"material": "amorphous SiO₂/largely crystalline HfO₂ with an oxide layer of 50% Dy and 50% Pa", "family": "dipole layers between amorphous silica and largely crystalline hafnia", "design": {"dopant": "Dy", "codopant": "Pa", "share": 50}, "added_cations_1e14_per_cm2": {"Dy": 3.63, "Pa": 3.63}, "method": "Learned potentials made this structure. NEP89 quenched the two films, and PET-MAD relaxed them, and then, with every mass set to 25 u, melted the middle of the stack at 5000 K, held it at 3200 K for 4.5 ps, cooled it to 1400 K in 9 ps and then to 100 K, and relaxed it. r²SCAN in our DFT code at 500 eV (PAW, Γ point, dipole correction) then relaxed it for up to 12 steps, towards 0.12 eV/Å. Atoms tagged 0 stayed where the potentials put them, and those tagged 2 moved as one body. The undoped stacks' and crystalline oxides' values were calculated beforehand in our DFT code, with the same PAW files. A threshold shift is the vacuum step of a blank, which is the same stack with a layer of HfO₂, less this stack's. The learned potential is poor for open 4f shells, so it melted Y in place of Dy, and only the DFT relaxation tells the two apart. There Dy is trivalent, with its 4f electrons held in the core, so their levels are left out of the gap.", "check_against_measurements": "This method missed its check: for six elements, differences between mean shifts were 0.32 V off, where 0.25 was allowed and predicting no change gives 0.44. That supports a large change's direction, and not its size. The other quantities are unchecked. Measured with Dy alone, in other stacks: about −0.25 V from a 1 nm cap, of which an unknown share reached the interface (Van Elshocht et al., Journal of Vacuum Science and Technology B 27, 209, 2009). No measured shift was compared for Pa.", "limits": "There is no silicon channel, gate metal or fixed charge, and the layer was put at the interface by hand. The potentials have no explicit long-range electrostatics. PET-MAD's energies favour large dipoles more than r²SCAN's do, so it probably exaggerates differences between layers. The slab's free faces can set its gap. The melt's height is fixed by an assumed volume for each oxide, which the added thickness mostly repeats.", "note": "This is one small glass. Its step scatters from glass to glass by 0.6 to 1.2 V, depending on the layer, so only the mean of many is a prediction. A state's shares are as our DFT code divides it among the atoms, and another division would give other shares.", "caution": "Some of these results are doubtful; see the notes after them.", "zero_of_the_shifts": "The blank only adds HfO₂ to HfO₂, which should shift nothing, yet its vacuum step lies 0.26 ± 0.05 V from that of the stack with no layer, for an unknown cause. So the zero of these shifts is unsure by about that much, and those from the blank were mostly more negative than the measured ones. This layer's mean shift is negative from the blank and positive from the stack with no layer, so the calculation doesn't show which way it moves a threshold.", "threshold_shift_of_all_cells_V": {"mean": -0.192, "standard_error": 0.068, "cells": 128, "mean_from_the_stack_with_no_layer": 0.073}, "r2SCAN": {"vacuum_step_hafnia_less_silica_eV": -1.735, "slab_gap_eV": 2.742, "highest_filled_state_shares": {"Si": 0.03, "O": 0.94, "Hf": 0.01, "Pa": 0.01, "Dy": 0.01}, "lowest_empty_state_shares": {"Si": 0.0, "O": 0.09, "Hf": 0.01, "Pa": 0.9, "Dy": 0.0}, "threshold_shift_V": -0.24, "largest_force_left_eV_per_angstrom": 0.819, "dopants": {"Dy": {"effective_coordination_number": 5.34, "oxygen_bond_angstrom": 2.272, "share_of_its_oxygens_on_Si": 0.57, "share_of_its_oxygens_on_Hf": 0.24}, "Pa": {"effective_coordination_number": 5.03, "oxygen_bond_angstrom": 2.16, "share_of_its_oxygens_on_Si": 0.15, "share_of_its_oxygens_on_Hf": 0.7}}, "Si_O_Si_bridges": 41, "oxygens_on_one_Si": 14, "O_O_bonds": 0}, "structure_from_the_learned_potentials": {"cell_angstrom": [10.5, 10.5, 30.0], "elements": "Si Si O O O Si O Si Si O O Si O O Si O O O O O O Si O O Si Si Si Si O O O Si O O O O Si O Si O O O O O Si O O O Si O O Si O Si O O Si O O O Si O Si O O O O O Si O Si O O O O Hf O Hf O Hf O O Hf O Hf Hf O O Hf O O O Hf O Hf O Hf O O O Hf O Hf O Hf Hf O Hf O O O O O O O O O O O O Hf O O O O Hf Hf O O Hf O O O Hf Hf Hf O Hf O O Hf O O O Pa Dy O Dy O O O Dy Pa O O Pa O O O O O Pa O O O Dy O O", "tags": "011011000100011110110110101111011001110111111100100100111010000011000100212111112222122221121212211111221112212111212121221212121222212221112211111111111111111111111111", "positions_angstrom": [[5.265, 9.789, 6.487], [7.592, 5.766, 9.635], [5.918, 4.696, 13.187], [4.364, 3.748, 6.892], [8.673, 5.076, 10.736], [2.234, 1.618, 13.656], [2.082, 4.79, 7.542], [4.171, 7.804, 8.5], [0.012, 1.104, 7.214], [5.608, 10.148, 15.881], [4.382, 6.175, 8.22], [0.307, 8.926, 6.222], [2.952, 1.602, 7.697], [9.35, 1.854, 13.638], [8.995, 9.425, 11.327], [6.665, 1.211, 13.087], [3.887, 8.084, 15.173], [5.263, 8.869, 7.864], [9.693, 2.68, 11.067], [10.169, 0.035, 11.887], [6.665, 4.502, 9.012], [4.644, 4.995, 12.24], [1.794, 2.924, 9.427], [0.81, 10.486, 6.325], [2.521, 7.552, 15.9], [8.231, 9.89, 6.459], [1.672, 5.462, 12.501], [3.525, 7.666, 11.582], [3.482, 1.066, 12.805], [3.434, 9.172, 12.147], [0.596, 0.721, 8.712], [5.378, 8.553, 15.662], [0.108, 3.461, 15.584], [3.448, 6.298, 5.851], [4.139, 8.991, 5.561], [4.692, 6.68, 12.189], [3.71, 0.151, 11.505], [5.222, 0.309, 11.002], [2.056, 1.378, 9.03], [3.132, 4.72, 12.772], [9.362, 8.498, 10.031], [8.86, 8.467, 12.653], [6.873, 6.75, 10.664], [0.377, 10.012, 18.809], [10.037, 4.21, 10.582], [2.81, 2.737, 14.646], [1.498, 8.148, 5.431], [10.365, 4.466, 9.018], [10.188, 1.692, 12.264], [6.758, 9.815, 5.8], [2.825, 8.132, 7.642], [5.912, 3.396, 9.923], [8.307, 6.558, 8.312], [2.994, 7.885, 6.034], [3.902, 7.962, 10.046], [2.751, 0.53, 10.23], [6.622, 0.947, 11.53], [8.932, 0.849, 6.851], [2.119, 6.945, 11.903], [9.318, 9.075, 5.533], [3.603, 5.219, 7.112], [0.397, 2.699, 7.103], [4.455, 2.186, 7.498], [5.073, 0.924, 6.661], [6.838, 2.449, 10.861], [0.832, 4.778, 11.316], [5.297, 2.321, 8.897], [10.45, 8.149, 7.64], [1.056, 3.74, 8.212], [7.179, 4.806, 19.042], [9.045, 8.014, 8.47], [8.076, 9.159, 7.892], [2.045, 5.743, 24.509], [3.884, 9.922, 18.94], [9.041, 5.743, 24.506], [2.154, 8.589, 19.141], [4.773, 2.247, 17.776], [3.78, 5.969, 20.465], [7.741, 10.384, 10.998], [7.293, 0.804, 20.327], [9.034, 2.933, 24.565], [2.04, 0.492, 24.515], [0.292, 1.784, 24.143], [0.296, 0.531, 22.56], [8.985, 3.593, 19.053], [9.048, 9.622, 23.046], [9.046, 0.494, 24.517], [0.291, 3.257, 22.757], [3.793, 7.032, 24.141], [5.44, 1.927, 20.461], [2.253, 3.092, 17.192], [5.543, 8.182, 24.568], [7.343, 6.144, 20.537], [5.538, 0.492, 24.502], [6.267, 1.297, 16.769], [7.301, 0.525, 22.559], [2.044, 4.37, 23.038], [9.03, 4.668, 20.861], [5.545, 2.577, 15.373], [2.143, 1.861, 20.217], [5.597, 3.506, 19.171], [5.609, 9.89, 20.879], [9.038, 4.368, 23.04], [7.279, 5.779, 22.559], [0.312, 6.112, 20.485], [3.81, 0.648, 20.487], [8.99, 1.977, 20.555], [5.536, 4.372, 23.042], [2.045, 2.935, 24.566], [9.087, 7.232, 20.61], [2.043, 8.185, 24.567], [5.697, 7.907, 17.13], [2.043, 9.913, 20.882], [2.512, 5.904, 16.146], [7.298, 8.503, 22.756], [8.009, 1.968, 15.998], [5.538, 5.74, 24.52], [9.018, 9.951, 20.715], [3.781, 0.523, 22.554], [8.138, 5.523, 14.681], [5.544, 9.614, 23.038], [5.536, 2.933, 24.566], [2.03, 4.632, 20.906], [3.794, 8.499, 22.749], [3.737, 4.466, 18.979], [3.788, 1.783, 24.135], [1.852, 3.492, 19.081], [3.79, 3.247, 22.741], [7.29, 2.254, 18.652], [7.292, 7.032, 24.143], [0.296, 8.503, 22.746], [0.298, 5.78, 22.554], [7.286, 3.253, 22.747], [0.207, 0.827, 20.328], [0.296, 7.036, 24.137], [2.045, 9.621, 23.04], [3.797, 5.776, 22.558], [5.494, 8.538, 19.126], [0.042, 2.214, 18.596], [2.05, 7.164, 20.705], [7.289, 1.786, 24.137], [9.048, 8.182, 24.569], [8.856, 4.695, 17.206], [0.296, 4.758, 18.965], [7.362, 6.124, 16.64], [0.1, 5.674, 15.721], [1.214, 2.149, 12.513], [7.304, 2.963, 14.048], [9.695, 10.204, 15.983], [9.042, 7.466, 16.755], [0.72, 5.486, 13.749], [10.493, 9.29, 14.139], [3.845, 3.829, 16.099], [5.589, 4.871, 16.866], [6.456, 7.735, 14.741], [9.15, 8.638, 18.681], [7.342, 7.407, 18.842], [5.484, 4.64, 20.936], [5.588, 7.18, 20.681], [1.152, 7.771, 15.006], [2.254, 8.471, 17.182], [10.195, 1.651, 15.989], [0.382, 7.433, 18.836], [4.812, 4.188, 10.837], [7.136, 10.081, 18.66], [7.192, 6.738, 12.908], [3.819, 7.354, 18.992], [1.317, 0.565, 14.528]]}, "structure_after_r2SCAN": {"cell_angstrom": [10.5, 10.5, 30.0], "elements": "Si Si O O O Si O Si Si O O Si O O Si O O O O O O Si O O Si Si Si Si O O O Si O O O O Si O Si O O O O O Si O O O Si O O Si O Si O O Si O O O Si O Si O O O O O Si O Si O O O O Hf O Hf O Hf O O Hf O Hf Hf O O Hf O O O Hf O Hf O Hf O O O Hf O Hf O Hf Hf O Hf O O O O O O O O O O O O Hf O O O O Hf Hf O O Hf O O O Hf Hf Hf O Hf O O Hf O O O Pa Dy O Dy O O O Dy Pa O O Pa O O O O O Pa O O O Dy O O", "tags": "011011000100011110110110101111011001110111111100100100111010000011000100212111112222122221121212211111221112212111212121221212121222212221112211111111111111111111111111", "positions_angstrom": [[5.265, 9.789, 6.487], [7.534, 5.809, 9.581], [5.961, 4.838, 12.859], [4.364, 3.748, 6.892], [8.614, 5.198, 10.705], [1.945, 1.551, 13.649], [2.082, 4.79, 7.542], [4.171, 7.804, 8.5], [0.012, 1.104, 7.214], [5.358, 10.701, 15.608], [4.382, 6.175, 8.22], [0.307, 8.926, 6.222], [2.952, 1.602, 7.697], [9.178, 2.018, 13.458], [8.854, 9.543, 11.203], [6.655, 1.03, 13.07], [3.566, 8.791, 14.813], [5.263, 8.869, 7.864], [9.544, 2.737, 10.928], [9.99, 0.14, 11.73], [6.665, 4.502, 9.012], [4.614, 5.084, 12.044], [1.801, 2.932, 9.424], [0.81, 10.486, 6.325], [2.221, 8.309, 15.63], [8.231, 9.89, 6.459], [1.712, 5.416, 12.495], [3.368, 7.694, 11.488], [3.264, 0.996, 12.896], [3.133, 9.147, 12.096], [0.596, 0.721, 8.712], [5.082, 9.12, 15.312], [-0.392, 3.889, 15.184], [3.448, 6.298, 5.851], [4.139, 8.991, 5.561], [4.56, 6.76, 12.129], [3.528, 0.128, 11.568], [5.064, 0.239, 11.108], [2.056, 1.378, 9.03], [3.197, 4.651, 12.741], [9.318, 8.52, 10.023], [8.553, 8.68, 12.559], [6.695, 6.843, 10.448], [0.168, 10.853, 18.392], [9.944, 4.278, 10.563], [2.431, 2.656, 14.722], [1.498, 8.148, 5.431], [10.365, 4.466, 9.018], [10.05, 1.752, 12.118], [6.758, 9.815, 5.8], [2.825, 8.132, 7.642], [5.833, 3.446, 9.894], [8.307, 6.558, 8.312], [2.994, 7.885, 6.034], [3.875, 8.041, 10.021], [2.682, 0.558, 10.258], [6.481, 0.9, 11.503], [8.932, 0.849, 6.851], [2.063, 6.78, 11.656], [9.318, 9.075, 5.533], [3.603, 5.219, 7.112], [0.397, 2.699, 7.103], [4.455, 2.186, 7.498], [5.073, 0.924, 6.661], [6.586, 2.528, 11.038], [0.641, 4.728, 11.515], [5.297, 2.321, 8.897], [10.45, 8.149, 7.64], [1.056, 3.74, 8.212], [6.949, 5.729, 18.527], [9.045, 8.014, 8.47], [8.076, 9.159, 7.892], [1.795, 6.629, 24.033], [3.642, 10.768, 18.481], [8.791, 6.629, 24.03], [1.893, 9.466, 18.687], [4.402, 2.973, 17.312], [3.535, 6.838, 19.996], [7.603, 10.484, 10.742], [6.998, 1.696, 19.89], [8.784, 3.819, 24.089], [1.79, 1.378, 24.039], [0.042, 2.67, 23.667], [0.046, 1.417, 22.084], [8.739, 4.408, 18.638], [8.798, 10.508, 22.57], [8.796, 1.38, 24.041], [0.041, 4.143, 22.281], [3.543, 7.918, 23.666], [5.158, 2.804, 19.941], [1.833, 4.273, 16.651], [5.293, 9.068, 24.093], [7.096, 7.024, 20.062], [5.288, 1.378, 24.026], [5.985, 1.834, 16.513], [7.051, 1.411, 22.083], [1.794, 5.256, 22.562], [8.78, 5.551, 20.388], [5.22, 3.014, 14.892], [1.904, 2.71, 19.73], [5.352, 4.415, 18.608], [5.36, 10.765, 20.43], [8.788, 5.254, 22.564], [7.029, 6.665, 22.083], [0.088, 6.977, 20.009], [3.577, 1.512, 20.014], [8.738, 2.839, 20.145], [5.286, 5.258, 22.566], [1.795, 3.821, 24.09], [8.87, 8.109, 20.144], [1.793, 9.071, 24.092], [5.393, 8.433, 16.762], [1.793, 10.784, 20.428], [2.36, 6.81, 16.224], [7.048, 9.389, 22.281], [7.698, 2.436, 15.672], [5.288, 6.626, 24.044], [8.726, 10.824, 20.157], [3.531, 1.409, 22.078], [7.804, 6.128, 14.4], [5.294, 10.5, 22.562], [5.286, 3.819, 24.09], [1.749, 5.498, 20.44], [3.544, 9.385, 22.273], [3.488, 5.284, 18.598], [3.538, 2.669, 23.659], [1.649, 4.362, 18.649], [3.54, 4.133, 22.265], [7.035, 3.13, 18.244], [7.042, 7.918, 23.668], [0.046, 9.389, 22.271], [0.048, 6.666, 22.078], [7.036, 4.139, 22.271], [-0.034, 1.686, 19.883], [0.046, 7.922, 23.661], [1.795, 10.507, 22.564], [3.547, 6.662, 22.082], [5.224, 9.363, 18.64], [-0.207, 3.029, 18.163], [1.796, 8.03, 20.266], [7.039, 2.672, 23.662], [8.798, 9.068, 24.093], [8.686, 5.383, 16.819], [0.083, 5.608, 18.475], [7.14, 6.734, 16.237], [0.288, 5.993, 15.819], [1.092, 2.144, 12.397], [7.116, 3.031, 13.61], [9.233, 10.766, 16.17], [8.796, 8.181, 16.253], [1.191, 5.523, 13.964], [9.744, 9.428, 14.38], [3.631, 4.192, 15.569], [5.357, 5.326, 16.461], [6.138, 8.274, 14.392], [8.924, 9.491, 18.208], [7.139, 8.343, 18.414], [5.303, 5.521, 20.428], [5.335, 8.049, 20.205], [0.828, 8.154, 14.737], [1.937, 9.458, 16.715], [9.943, 2.141, 15.772], [0.147, 8.269, 18.359], [4.648, 4.298, 10.632], [6.691, 11.017, 18.17], [6.868, 7.11, 12.628], [3.532, 8.216, 18.542], [0.833, 0.651, 14.45]]}, "notes_on_the_results": {"known_limit": "Where our DFT code holds a lanthanide's 4f shell in the core, it uses pslibrary's PAW files with an added f projector. That projector was set by agreement with VASP, so a repeat in VASP isn't wholly independent. "}, "run_times": ["melt and quench of 2 cells with the learned potential PET-MAD, 64 runs (168 atoms): 2,068 to 5,717 s each on 4 vCPUs (AMD EPYC, Intel Xeon).", "r²SCAN relaxation in our DFT code, 128 runs (168 atoms): 324 to 1,745 s each on 16 vCPUs (AMD EPYC, Intel Xeon).", "HSE06 single point in our DFT code, 4 runs (168 atoms): 558 to 1,203 s each on 16 vCPUs (AMD EPYC, Intel Xeon)."]}